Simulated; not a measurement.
{"formula": "BaMgAsF", "space_group": "P4/nmm", "property": "Seebeck coefficient against doping and temperature", "of": {"carriers": "electrons"}, "method": {"name": "Boltzmann equation at a constant relaxation time, on HSE06's bands with spin–orbit coupling, as our own script fitted them to its levels and r²SCAN's", "program": "The DFT code and BoltzTraP2 26.3.1", "known_error": "In our only tests with gaps over 1 eV in r²SCAN, on three oxides and TiCoSb, whose gaps reach 2.2 eV, it fell short of all 14 measured coefficients, typically by a third. Our checks add no k-points between the lines that a note describes, so a value can occasionally be off by several times what they show, above all where many bands cross near an edge, as in a supercell."}, "notes": ["Each mass is that of one parabolic band with as many electrons and the same conductivity or Seebeck coefficient.", "The values without an axis are for grains of all orientations side by side.", "While one sign of carrier conducts, the coefficient depends on how the relaxation time changes with energy, and not on its length. The second set of values has scattering in proportion to the density of states, which in doped crystals missed measurements by more, nearly always falling short, and sometimes had the wrong sign.", "Doping only moves the Fermi level in the static crystal's bands, which is crude at 10²¹ per cm³. Phonon drag and polarons are left out, and whether the crystal can be so doped or so heated isn't calculated.", "The remaining notes are on the crystal's structure and ground state.", "The gap in r²SCAN is typically 20 to 30% too narrow, by our tests."], "caution": "Some of these results are doubtful; see the notes after them.", "structure": {"origin_choice": 2, "cell": {"a": 4.397, "c": 9.608}, "sites": [["Ba", "2c", 0.25, 0.25, 0.346], ["Mg", "2a", 0.75, 0.25, 0], ["As", "2c", 0.25, 0.25, 0.8401], ["F", "2b", 0.75, 0.25, 0.5]], "relaxed_in": "r²SCAN", "starting_structure": "a calculated one, made by putting other elements into a structure from the Materials Project or the Crystallography Open Database and relaxing it with the learned potential PET-OMat"}, "values": {"net_doping_per_cm3": [1e+18, 1e+19, 1e+20, 1e+21], "seebeck_coefficient_microvolt_per_K": {"300 K": [-396, -207, -70, null], "600 K": [-493, -298, -129, null], "900 K": [-554, -357, -177, null]}, "seebeck_coefficient_with_scattering_by_density_of_states_microvolt_per_K": {"300 K": [-346, -160, -34, null], "600 K": [-434, -240, -77, null], "900 K": [-488, -292, -116, null]}, "seebeck_coefficient_by_axis_microvolt_per_K": {"a": {"300 K": [-397, -208, -72, null], "600 K": [-496, -301, -134, null], "900 K": [-559, -363, -183, null]}, "c": {"300 K": [-395, -205, -61, null], "600 K": [-480, -284, -106, null], "900 K": [-526, -329, -142, null]}}, "conductivity_over_relaxation_time_1e18_per_ohm_m_s": {"300 K": [0.06, 0.59, 5.3, null], "600 K": [0.055, 0.55, 5.0, null], "900 K": [0.051, 0.51, 4.8, null]}, "conductivity_over_relaxation_time_by_axis_1e18_per_ohm_m_s": {"a": {"300 K": [0.073, 0.72, 6.5, null], "600 K": [0.068, 0.67, 6.3, null], "900 K": [0.064, 0.63, 6.1, null]}, "c": {"300 K": [0.035, 0.34, 2.9, null], "600 K": [0.03, 0.3, 2.5, null], "900 K": [0.026, 0.25, 2.1, null]}}, "fermi_level_above_the_conduction_band_bottom_eV": {"300 K": [-0.05, 0.02, 0.15, null], "600 K": [-0.17, -0.04, 0.13, null], "900 K": [-0.3, -0.12, 0.1, null]}, "conductivity_mass_in_electron_masses": {"300 K": [0.47, 0.48, 0.53, null], "600 K": [0.51, 0.51, 0.56, null], "900 K": [0.55, 0.56, 0.59, null]}, "seebeck_mass_in_electron_masses": {"300 K": [0.47, 0.47, 0.51, null], "600 K": [0.5, 0.5, 0.54, null], "900 K": [0.53, 0.53, 0.56, null]}, "highest_power_factor_over_relaxation_time_1e10_W_per_m_K2_s": {"300 K": 2.9, "600 K": 8.4, "900 K": 18}, "doping_at_that_power_factor_per_cm3": {"300 K": 3e+19, "600 K": 1e+20, "900 K": 9e+20}, "seebeck_coefficient_at_that_power_factor_microvolt_per_K": {"300 K": -132, "600 K": -125, "900 K": -75}, "with_a_coefficient_of_at_least_100_microvolt_per_K": {"highest_power_factor_over_relaxation_time_1e10_W_per_m_K2_s": {"900 K": 16}, "doping_at_that_power_factor_per_cm3": {"900 K": 2e+20}, "seebeck_coefficient_at_that_power_factor_microvolt_per_K": {"900 K": -122}}, "gap_of_these_bands_eV": 2.09}, "ground_state": {"method": "r²SCAN", "program": "dft", "energy_above_hull_meV_per_atom": 0, "magnetic_order": "none"}, "notes_on_the_results": {"notes": ["The bands are r²SCAN's, corrected by a fit to HSE06's own levels at 54 k-points. Near the edges the fit misses a point that is left out of it by about 1 meV, on average.", "The bands have a gap of 2.09 eV, against a gap of 1.86 eV in r²SCAN with spin–orbit coupling.", "Within 0.3 eV of their bottom, the conduction bands have minima at Γ (one valley).", "The sums count the calculated bands' states within 1.2 eV of the band edges, with BoltzTraP2's limit on the Fermi function's argument (fd._FD_XMAX) set to 60. For the second set, our script finds the mean squared velocity at each energy in bins of 0.005 meV, on up to eight randomly shifted k-meshes.", "BoltzTraP2 interpolated the bands from 509 k-points that symmetry leaves distinct, and misses further points near the edges by about 1 meV. The crystal's lattice planes lie up to 9.6 Å apart, so each k-point near a band edge was put on a line of 16 across the zone, at right angles to those planes. As a check, the sums were repeated with lines of half as many, and with a Fourier series that is smoother from one line to the next, each time with other random shifts. That changes the given tables of Seebeck coefficients and conductivities by 1% or less, with a coefficient's size taken as at least 86 μV/K and at most 500.", "A null Seebeck coefficient at one doping is where the Fermi level would lie over 0.5 eV beyond the gap, which wasn't calculated.", "The highest power factor is sought among the dopings of 10¹⁷ to 10²¹ per cm³ that give the coefficient the carriers' own sign, and leave the Fermi level within 0.5 eV of the gap. At 900 K it is still rising at one of those limits. At 900 K its coefficient is under 100 μV/K in size, so the carriers' own conduction of heat would leave a poor thermoelectric."]}, "run_times": {"this_property": ["r²SCAN+SOC single point with band energies, 3 runs (8 atoms, 64 k-points): from 10 s (bands at 30 k-points) to 23 s (bands at 93 k-points) on 16 vCPUs (AMD EPYC), summing to 46 s.", "r²SCAN+SOC single point with band energies, 3 runs (8 atoms, 64 k-points): from 18 s to 24 s (both of those: bands at 5 k-points) on 4 vCPUs (Intel Xeon), summing to 62 s.", "Gaussian-process model of a hybrid's correction to the bands, 3 runs: 1 s each on 4 vCPUs (Intel Xeon), summing to 3 s.", "HSE06+SOC single point with band energies, 2 runs (8 atoms, 18 k-points, light settings): 43 s (bands at 20 k-points) and 69 s (bands at 28 k-points) on 16 vCPUs (AMD EPYC).", "r²SCAN+SOC single point with band energies, 3 runs (8 atoms, 64 k-points): from 33 s (bands at 113 k-points) to 43 s (bands at 114 k-points) on 16 vCPUs (Intel Xeon), summing to 1.8 min.", "BoltzTraP2, band interpolation and Boltzmann transport, 3 runs (8 atoms, 7 bands): from 13 s (273 irreducible k-points) to 15 s (509 irreducible k-points) on 4 vCPUs (AMD EPYC), summing to 42 s.", "BoltzTraP2, band interpolation and search for valleys (8 atoms, 7 bands, 175 irreducible k-points): 3 s on 4 vCPUs (AMD EPYC).", "Together these used 79 vCPU-minutes."]}}